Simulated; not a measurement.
{"formula": "Pd3Au", "space_group": "Imm2", "property": "Mössbauer parameters", "of": {"nucleus": "197Au"}, "method": {"name": "r²SCAN", "program": "dft", "known_error": "Those of linear gold(I) were 11 to 38% too small, and those of square-planar gold(III) up to 1.9 mm/s off, most of all where the measured one is near zero. These runs use the DFT code's usual PAW data, as the ground state did."}, "notes": ["The hyperfine field rests on the calculated magnetic order, leaves out its orbital and dipolar parts, which can be as large, and isn't given as a value. It has hardly been tested at this nucleus, and may be several times off.", "Spin–orbit coupling is left out, which can move the gradients at and beside Au. In our tests it moved some heavy elements' by next to nothing, and Bi's in Bi₂Se₃ by over half.", "The gradients are those of the magnetic state, whose order, uneven filling of the orbitals or slight distortion can give a site a gradient or an asymmetry that the structure's symmetry forbids."], "caution": "The crystal's structure or ground state is in some doubt; see the notes after the results.", "structure": {"cell": {"a": 2.788, "b": 9.291, "c": 4.831}, "sites": [["Pd", "2a", 0, 0, 0], ["Pd", "4d", 0, 0.2515, 0.3297], ["Au", "2b", 0, 0.5, 0.9988]], "relaxed_in": "r²SCAN", "starting_structure": "a calculated one from the Alexandria database"}, "values": {"sites": {"Au": {"isomer_shift_mm_per_s": null, "quadrupole_splitting_mm_per_s": 0.13, "Vzz_1e21_V_per_m2": 1.09, "asymmetry": 0.8, "Vzz_axis": "along b", "contact_hyperfine_field_T": null}}}, "ground_state": {"method": "r²SCAN", "program": "dft", "energy_above_hull_meV_per_atom": 42, "magnetic_order": "ferromagnetic"}, "notes_on_the_results": {"notes": ["The parameters are for atoms at rest. Velocities are for the γ ray of 77.3 keV. The splitting has the sign of eQVzz, for the ground level's tabulated quadrupole moment Q of +547 mb (Stone, IAEA, INDC(NDS)-0833, 2021).", "At Au the isomer shift comes out as +0.54 mm/s.", "At Au the calculation gives a contact hyperfine field of −5.7 T, counted as positive along the crystal's net spin moment.", "By Löwdin's projections in the DFT code, Au's d orbitals hold 9.73 electrons, and dxy + dx²−y² − (dxz + dyz)/2 − dz² is −0.01, with z along the axis of Vzz. These counts move charge from anions to cations, so they compare only between sites with like neighbours, and to about 0.03 electron. A positive imbalance makes Vzz more positive, but uneven p orbitals, which aren't counted, often outweigh it.", "The isomer shift is against a source in Pt, from the density at the nucleus by a straight line that is fitted to the measured shifts of 12 sites. It misses those by nearly a fifth of their range, so the shift isn't given as a value.", "The remaining notes are on the crystal's structure and ground state.", "Another structure of this formula, one built by analogy with a form of Pd₃Cu, in space group I4/mmm, lies 42 meV per atom below the crystal.", "DFT often gives a metal weak moments that the real one lacks, so this one's may not be real."]}, "run_times": {"this_property": ["r²SCAN single point with electric field gradients (4 atoms, 16,464 k-points, spin-polarised): 4.5 min on 16 vCPUs (Intel Xeon).", "r²SCAN single point with electric field gradients on a coarser k-mesh as a check (4 atoms, 6,480 k-points, spin-polarised): 65 s on 16 vCPUs (Intel Xeon).", "r²SCAN single point (4 atoms, 3,456 k-points, spin-polarised): 29 s on 16 vCPUs (AMD EPYC).", "Together these used 97 vCPU-minutes."]}}